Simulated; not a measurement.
{"property": "binding of a point defect to a dislocation", "host": "InP", "host_structure": "zinc-blende", "dislocation": "30° Shockley partial", "burgers_vector": "1/6⟨112⟩, 2.41 Å long", "line": "⟨110⟩", "glide_plane": "{111}", "core": "In core", "form": "glide set, with its core atoms paired along the line", "defect": "O in place of P", "series": ["Substitutes for P, and its vacancy, at the 30° Shockley partial (In core) in InP, by defect", "O in place of P at the dislocations of InP, by dislocation"], "definition": "The defect's energy in the perfect crystal less that at its best place found at the core, each over the same cell without it, so that a positive value means attraction. The defect is defined by the atoms added and removed, and may take any shape. The main value has the Fermi level 65% of the way up each method's own gap, which is about as near to the middle as the clean cores stay neutral in HSE06, and on each side the charge that HSE06 makes stable there, among those found. The cores' own bands keep their filling.", "cell": "A periodic cell of 576 atoms, 16.7 Å long along the line, has two straight dislocations of opposite sign, joined by a ribbon of intrinsic stacking fault. Each lies 20 Å from the nearest other, and the cell was strained to cancel its mean stress, except along the line. The two cores are chemically unlike, and can carry opposite charges, which shifts each one's electrostatic potential. One dislocation takes the defect.", "method": "Plane-wave PAW DFT in our DFT code, at 0 K, with no vibrations or spin–orbit coupling. Every run has a cutoff of 330 eV (the middle of its fade, and below the program's default for many elements) and Gaussian smearing of 0.01 eV. r²SCAN relaxed the structures, at its own lattice. The values in HSE06 and a dielectric-dependent r²SCAN hybrid (10.3% exact exchange, which is 1/ε∞ in r²SCAN) are single points on those. Each supercell's energy follows our DFT code's search for lower electronic states, magnetic ones included. The reference is a perfect supercell of 576 atoms with the same length along the line. Forces are under 0.02 eV/Å, at the k-point (¼, ¼, ¼). Charged cells have Kumagai and Oba's correction, with r²SCAN's static permittivity (a mean of 12.7), and the two cells are aligned by the potential at the atoms farthest from the cores. A charge counts only where our own test finds its carriers bound to the defect, and not spread through the cell or along a core. A carrier that only a hybrid's own relaxation would trap is missed.", "search": "At the core the learned potential PET-MAD made 68 relaxations, from unlike sites and from random leaps. At each charge of the main search another learned potential relaxed 48 starts. DFT relaxed 30 structures: the lowest of those and some sites picked for their strain or bonding, and at other charges its own lowest and some with a bond opened. The perfect crystal was searched likewise, with 8 in DFT.", "known_errors": "This kind of calculation missed its small check against measurements. In Si, r²SCAN binds neutral O 44% and neutral B 90% more strongly than measured, and neutral Au 53% more weakly, though measurements average over sites. A weaker check of sites, mostly against images of nitride alloys, passed with 9 of 10: in eight cases in GaN, AlN and diamond (four from one experiment) r²SCAN puts the solute on the observed side of the core, as its size alone would, and in GaN it picks the dislocation that gathers more Al, but not the one that gathers more Mg. Binding energies in other hosts, and the charge levels, are unchecked. In 15 repeats, a cell with 1.8 times the atoms changed r²SCAN's binding by 0.025 eV (3%) on average, and by up to 0.08 eV (20%) for a charged dopant in GaAs. In 5, a longer line changed it by 0.016 eV (1%) on average. In 29 random cases, two searches from different seeds, one twice as wide and neither with exchanges of atoms, gave main values within 0.05 eV in 25. For a vacancy and an interstitial in SiC they differed by 0.6 and 0.7 eV (19 and 66%). In 6 cases the energy at some charge differed by over 0.1 eV, so the other charges and the levels are less sure. On 67 bindings in 14 semiconductors, r²SCAN in VASP differed by 0.024 eV (2%) on average, and at most by 0.18 eV (43%), for Cu in InP. That leaves out five in which VASP ended in another spin state, and those in which it gave no value. In 58 tests of r²SCAN, PBEsol and RPBE on small cells, these settings gave forces within 0.5% of those at 600 eV with the default cores.", "doubts": ["A charged defect's binding here includes the electrostatic potential of a charged line, which depends on the distance to the other core, and in a real crystal on its screening."], "charge": {"at_the_core": 1, "in_the_perfect_crystal": 1}, "binding_energy_eV": {"r²SCAN": 0.77, "HSE06": 0.81, "dielectric-dependent r²SCAN hybrid": 0.8}, "agreement": "All find attraction. They span 0.04 eV, or 5% of their mean size.", "by_charge": {"+3": {"r²SCAN at the core": "4 In at 2.23–2.38 Å, 0.0 μB, but not stable while the clean core is neutral, so the core itself may hold these carriers", "r²SCAN in the perfect crystal": "not calculated"}, "+2": {"r²SCAN at the core": "4 In at 2.24–2.38 Å, 1.0 μB, but not stable while the clean core is neutral, so the core itself may hold these carriers", "r²SCAN in the perfect crystal": "not calculated"}, "+1": {"r²SCAN at the core": "4 In at 2.25–2.39 Å, 0.0 μB", "r²SCAN in the perfect crystal": "4 In at 2.35–2.36 Å, 0.0 μB", "binding_eV": {"r²SCAN": 0.77, "HSE06": 0.81}}, "0": {"r²SCAN at the core": "3 In at 2.15–2.22 Å, 1.0 μB, but not stable while the clean core is neutral, so the core itself may hold these carriers", "r²SCAN in the perfect crystal": "4 In at 2.30–2.31 Å, 1.0 μB"}, "−1": {"r²SCAN at the core": "3 In at 2.07–2.25 Å, 0.0 μB, but not stable while the clean core is neutral, so the core itself may hold these carriers", "r²SCAN in the perfect crystal": "4 In at 2.27 Å, 0.0 μB, and metastable, as freeing carriers to a band gains 0.11 eV"}, "−3": {"r²SCAN at the core": "changes the other dislocation's bonds, probably by passing carriers to it", "r²SCAN in the perfect crystal": "leaves electrons in a band"}}, "charge_levels": {"about": "Transitions between the charges that count, in eV above the perfect crystal's valence edge, so with no shallow, hydrogen-like ones. HSE06 has only the charges that r²SCAN makes stable in or near its gap, at the core or in the crystal. The core's are given only within the window in which the clean core stays neutral, as judged by the clean array's bands and by opening a bond to trap two carriers.", "r²SCAN": {"crystal's_gap": 1.03, "in_the_perfect_crystal": {"+1/0": 0.87}, "window": [0.56, 1.01], "at_the_core": "none found", "binding_eV_with_the_Fermi_level_at_the_window's_ends": [0.77, 0.62]}, "HSE06": {"crystal's_gap": 1.36, "in_the_perfect_crystal": {"+1/0": 1.14}, "window": [0.83, 1.33], "at_the_core": "none found", "binding_eV_with_the_Fermi_level_at_the_window's_ends": [0.81, 0.62]}}, "by_place": {"about": "r²SCAN's binding at each unlike place that it relaxed, with the charge +1 there and in the perfect crystal.", "columns": ["x from the core's middle (Å)", "y", "the clean site's volume (% over the crystal's)", "nearest atoms", "binding (eV)"], "rows": [[0.1, 3.4, -0.6, "4 In at 2.25–2.39 Å", 0.77], [0.1, 3.4, 0.0, "4 In at 2.26–2.42 Å", 0.73], [-2.2, -0.3, -0.8, "4 In at 2.31–2.35 Å", 0.66], [2.4, -0.3, 0.0, "4 In at 2.30–2.37 Å", 0.61], [0.5, 3.3, -0.6, "3 In at 2.08–2.18 Å", 0.51], [-1.1, 6.6, -2.0, "4 In at 2.31–2.35 Å", 0.38], [-0.2, -3.9, 3.9, "3 In at 2.17–2.21 Å", 0.16], [2.4, -0.3, 7.3, "4 In at 2.24–2.65 Å", 0.15], [9.2, -10.6, 0.0, "4 In at 2.34–2.37 Å", 0.0, "between the dislocations"], [-2.0, 0.3, -0.8, "3 In at 2.04–2.38 Å", -0.1], [0.7, 2.8, -0.6, "3 In at 2.12–2.16 Å", -0.23]]}, "structures_in_r²SCAN": {"about": "Of the main states. Atoms are given in Å from the guest, with z along the line, and at the core y normal to {111}. The crystal's nearest neighbours are 2.56 Å apart. A Löwdin charge depends on its basis, and suits only a comparison of the two places.", "clean_core": {"period_ang": 8.35, "in_8.35_ang_of_line": {"rings_of_3_4_5_or_7_atoms": {"5": 3}, "atoms_without_their_four_usual_neighbours": {"In bonded to 1 In and 3 P": 2}}, "shortest_and_longest_bonds_ang": {"In–P": [2.51, 2.65], "In–In": [2.8, 2.8]}, "least_and_greatest_bond_angle_deg": [89, 128]}, "at_the_core": {"ang_from_the_core's_middle": 3.4, "side": "the extra half-plane's (compressed)", "clean_site's_Voronoi_volume_percent_over_the_crystal's": -0.6, "clean_site's_neighbours": {"In": 4}, "electron's_potential_energy_at_the_clean_site_over_the_far_atoms'_eV": 0.38, "nearest_atoms": "4 In at 2.25–2.39 Å", "ang_off_its_site": 0.12, "host_atoms_that_moved_over_0.3_bonds": 0, "Lowdin_charge_e": -0.72, "moment_added_to_the_cell_muB": 0.0, "charge_correction_eV": 0.06, "atoms": ["O 0.00 0.00 0.00", "In -1.05 0.61 -1.90", "In 2.18 0.61 -0.19", "In -1.09 0.68 1.97", "In -0.01 -2.31 0.64", "P 3.44 -0.28 1.83", "P -3.44 -0.25 -1.86", "P 2.37 3.15 -0.16", "P -1.15 3.17 -2.05", "P -1.16 3.21 2.02", "P 0.04 -0.17 -4.08", "P 2.00 -3.54 -0.47", "P -3.45 -0.28 2.20", "P 0.02 -0.04 4.15", "P 3.48 -0.24 -2.27", "P -2.19 -3.63 0.25", "In 0.05 -2.48 3.49"]}, "in_the_perfect_crystal": {"nearest_atoms": "4 In at 2.35–2.36 Å", "ang_off_its_site": 0.0, "host_atoms_that_moved_over_0.3_bonds": 0, "Lowdin_charge_e": -0.72, "moment_added_to_the_cell_muB": 0.0, "charge_correction_eV": 0.06, "atoms": ["O 0.00 0.00 0.00", "In 0.00 -2.35 0.00", "In 2.22 0.78 0.00", "In -1.11 0.78 -1.92", "In -1.11 0.78 1.93", "P -1.17 3.34 -2.03", "P -3.54 -0.01 -2.03", "P 1.19 -3.33 -2.05", "P 3.53 -0.01 -2.05", "P -1.17 3.34 2.04", "P 1.19 -3.33 2.06", "P -3.54 -0.01 2.04", "P 3.53 -0.01 2.06", "P 2.35 3.35 0.00", "P -2.37 -3.33 0.00", "P 0.01 -0.01 -4.10", "P 0.01 -0.01 4.10"]}}, "run_times": ["r²SCAN relaxation of the host alone in the dipole's cell, with a search for lower electronic states, in our DFT code (576 atoms): 53 s on one H100.", "a search of a defect's sites and shapes, with the learned potential PET-MAD, 2 runs (576 atoms): 206 to 228 s each on 16 vCPUs (AMD EPYC).", "r²SCAN relaxation of the defect in the dipole's cell, with a search for lower electronic states, in our DFT code, 30 runs (576 atoms): 50 to 158 s each on one H100.", "relaxations with a learned potential, and not DFT, 10 runs (576 atoms): 4 to 12 s each on one shared H100.", "r²SCAN relaxation of the host after the guest has left, in the dipole's cell, with a search for lower electronic states, in our DFT code, 2 runs (576 atoms): 56 to 82 s each on one H100.", "HSE06 single point of the defect in the dipole's cell, with a search for lower electronic states, in our DFT code, 5 runs (576 atoms): 135 to 143 s each on one H100.", "HSE06 single point of the host alone in the dipole's cell, with a search for lower electronic states, in our DFT code (576 atoms): 116 s on one H100.", "r²SCAN relaxation of carriers that the clean core traps, in the dipole's cell, with a search for lower electronic states, in our DFT code, 2 runs (576 atoms): 49 to 128 s each on one H200.", "HSE06 single point of carriers that the clean core traps, in the dipole's cell, with a search for lower electronic states, in our DFT code (576 atoms): 108 s on one H200.", "dielectric-dependent r²SCAN hybrid single point of the defect in the dipole's cell, with a search for lower electronic states, in our DFT code (576 atoms): 169 s on one H100.", "dielectric-dependent r²SCAN hybrid single point of the host alone in the dipole's cell, with a search for lower electronic states, in our DFT code (576 atoms): 146 s on one H200.", "r²SCAN relaxation of the host alone in the perfect supercell, with a search for lower electronic states, in our DFT code (576 atoms): 46 s on one H100.", "r²SCAN relaxation of the defect in the perfect supercell, with a search for lower electronic states, in our DFT code, 8 runs (576 atoms): 49 to 126 s each on one H100.", "HSE06 single point of the defect in the perfect supercell, with a search for lower electronic states, in our DFT code, 3 runs (576 atoms): 134 to 138 s each on one H100.", "HSE06 single point of the host alone in the perfect supercell, with a search for lower electronic states, in our DFT code (576 atoms): 111 s on one H200.", "dielectric-dependent r²SCAN hybrid single point of the defect in the perfect supercell, with a search for lower electronic states, in our DFT code (576 atoms): 167 s on one H100.", "dielectric-dependent r²SCAN hybrid single point of the host alone in the perfect supercell, with a search for lower electronic states, in our DFT code (576 atoms): 148 s on one H200."]}